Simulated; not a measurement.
{"formula": "CsTlPuSe3", "space_group": "P2_1/m", "property": "Bader charges", "method": {"name": "r²SCAN+rVV10, with Bader's analysis of the density", "program": "our DFT code", "known_error": "In our tests on over 100 crystals, our DFT code's and VASP's mean charges of an element differed by 0.01 e in the median, and by about 0.3 e at most, in perchlorates, where our DFT code's match a calculation with all the electrons."}, "notes": ["Sites are numbered by element in the order of the structure's list, and are given only where an element's atoms differ by 0.05 e or more.", "A Bader charge is not an oxidation state: in a salt it's usually smaller, and in an alloy it also counts how the atoms share the space.", "Our own script averages the atoms' charges, and gives any maximum of the density on a bond between two like atoms of a non-metal or metalloid to those atoms.", "The values leave out spin–orbit coupling.", "The remaining notes are on the crystal's structure and ground state.", "A partly filled 5f shell has several states in r²SCAN, and a calculation can end in one that is up to 0.1 eV per atom above the lowest, with another gap and another ranking of the magnetic orders.", "r²SCAN puts the filled 5f levels of plutonium too high and the empty ones too low, so the real gap may be much wider than r²SCAN's. The ground state leaves out spin–orbit coupling, which may narrow or close its gap.", "r²SCAN+rVV10 can choose the wrong magnetic order, or give one to a crystal that really has none."], "caution": "The crystal's structure or ground state is in some doubt; see the notes after the results.", "structure": {"cell": {"a": 8.907, "b": 4.319, "c": 10.327, "beta": 96.81}, "sites": [["Cs", "2e", 0.089, 0.25, 0.1851], ["Tl", "2e", 0.7484, 0.25, 0.5075], ["Pu", "2e", 0.4142, 0.25, 0.8286], ["Se", "2e", 0.15, 0.25, 0.6681], ["Se", "2e", 0.4766, 0.25, 0.3098], ["Se", "2e", 0.6871, 0.25, 0.014]], "relaxed_in": "r²SCAN+rVV10", "starting_structure": "a calculated one from the Alexandria database"}, "values": {"mean_charges_e": {"Cs": 0.78, "Tl": 0.48, "Pu": 1.81, "Se": -1.02}, "charges_of_unlike_sites_e": {"Se1": -0.97, "Se2": -0.99, "Se3": -1.11}, "mean_basin_volumes_Å3": {"Cs": 38.1, "Tl": 32.1, "Pu": 20.6, "Se": 35.5}}, "ground_state": {"method": "r²SCAN+rVV10", "program": "our DFT code", "energy_above_hull_meV_per_atom": 26, "magnetic_order": "antiferromagnetic"}, "notes_on_the_results": {"notes": ["The remaining notes are on the crystal's structure and ground state.", "The ground state's moments on plutonium are the spins alone, without the orbital moments that spin–orbit coupling brings. The real moments on plutonium, and their order, may be quite different, or they may vanish."]}, "run_times": {"this_property": ["Our DFT code, r²SCAN+rVV10 single point with Bader charges (24 atoms, 50 k-points, spin-polarised): 60 s on 16 vCPUs (AMD EPYC)."]}}